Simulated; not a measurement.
{"formula": "K4I2O9", "space_group": "P6_3/mmc", "property": "band gap under pressure", "method": {"name": "r²SCAN, from cells of slightly less and more volume with the shape and atoms relaxed, at 0 K", "program": "dft", "known_error": "In our tests of r²SCAN on nine mostly stiff crystals without moments, the gap's dE/d ln V was on average 1.0 eV from the measured one and its dE/dP 7 meV per GPa, though a soft crystal's error per GPa can be many times that."}, "notes": ["The slopes leave out spin–orbit coupling, which can change them.", "The remaining notes are on the crystal's structure and ground state.", "The gap in r²SCAN is typically 20 to 30% too narrow, by our tests."], "caution": "Some of these results are doubtful; see the notes after them.", "values": {"gap_slope_with_pressure_meV_per_GPa": 76.7, "gap_slope_with_log_volume_eV": -2.57, "least_direct_gap_slope_with_log_volume_eV": -2.57, "hydrostatic_bulk_modulus_GPa": 33.5}, "structure": {"cell": {"a": 6.102, "c": 15.942}, "sites": [["K", "2a", 0, 0, 0], ["K", "2b", 0, 0, 0.25], ["K", "4f", "1/3", "2/3", 0.1104], ["I", "4f", "1/3", "2/3", 0.6595], ["O", "6h", 0.5315, 0.063, 0.25], ["O", "12k", 0.1828, 0.3656, 0.6066]], "relaxed_in": "r²SCAN", "starting_structure": "a measured one from the Crystallography Open Database"}, "ground_state": {"method": "r²SCAN", "program": "dft", "energy_above_hull_meV_per_atom": 0, "band_gap_eV": 2.83, "band_gap_with_spin_orbit_eV": 2.84, "magnetic_order": "none"}, "notes_on_the_results": {"notes": ["With 2% less and more volume (steps of 0.02 in ln V), and the shape and atoms relaxed, the pressure changes by +0.72 and −0.62 GPa, which is a bulk modulus of 33.5 GPa. Each 1% of volume changes a by 0.19% and c by 0.62%.", "The r²SCAN gap changes by +54 meV when squeezed and by −49 meV when stretched, so dE/d ln V is −2.57 eV and dE/dP is 76.7 meV per GPa.", "The gap stays direct, so the least direct gap has nearly the same slope.", "Its elastic constants didn't settle whether the structure is mechanically stable, and these results are for it with its symmetry kept."]}, "run_times": {"this_property": ["r²SCAN relaxation in a fixed cell, 7 runs (30 atoms, 108 k-points): from 10 s (1 step) to 35 s (6 steps) on 16 vCPUs (AMD EPYC), summing to 2.6 min.", "r²SCAN single point with band energies, 3 runs (30 atoms, 32 k-points, bands at 20 k-points): 8 to 11 s each on 16 vCPUs (AMD EPYC), summing to 29 s.", "Together these used 49 vCPU-minutes."]}}